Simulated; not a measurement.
{"formula": "SiC", "space_group": "P6_3mc", "property": "dielectric response", "method": {"name": "r²SCAN perturbation theory, at 0 K", "program": "our DFT code", "known_error": "In our tests against measurements, in r²SCAN, electronic permittivities of main-group and closed-shell compounds were typically 4% too high (65 crystals), and static ones under 20 were 4% off (85, mostly measured at room temperature)."}, "notes": ["The indices and the reflectance, at normal incidence, hold well below the gap and above the vibrations, and the polarisability is by Clausius and Mossotti's relation. A single permittivity is a mean over directions, and the single index and the reflectance follow from the mean electronic permittivity. The principal indices are listed lowest first, and the birefringence is their spread.", "Tensors have x along a and y in the plane of a and b, and a Born tensor is that of the atom at its site's listed position, with a row for each direction of the field.", "The listed frequencies are harmonic, at Γ and transverse, with each degenerate set given once. Stability away from Γ wasn't calculated.", "The static permittivity is for a cell that keeps its shape, so it leaves out any part from a piezoelectric strain.", "The remaining notes are on the crystal's structure and ground state.", "The gap in r²SCAN is typically 20 to 30% too narrow, by our tests."], "caution": "The crystal's structure or ground state is in some doubt; see the notes after the results.", "values": {"static_permittivity": 10.0, "electronic_permittivity": 6.59, "ionic_permittivity": 3.41, "refractive_index": 2.57, "principal_refractive_indices": [2.544, 2.544, 2.61], "birefringence": 0.066, "reflectance_below_the_gap": 0.193, "electronic_polarisability_Å3_per_formula_unit": 3.21, "static_permittivity_tensor": [[9.63, 0, 0], [0, 9.63, 0], [0, 0, 10.7]], "electronic_permittivity_tensor": [[6.47, 0, 0], [0, 6.47, 0], [0, 0, 6.81]], "born_charges_e": [{"site": "Si", "mean": 2.75, "tensor": [[2.68, 0, 0], [0, 2.68, 0], [0, 0, 2.87]]}, {"site": "C", "mean": -2.75, "tensor": [[-2.68, 0, 0], [0, -2.68, 0], [0, 0, -2.87]]}], "infrared_active_frequencies_cm-1": [773, 802], "permittivity_that_each_adds": [1.3, 2.11], "other_optical_frequencies_cm-1": [271, 605, 764, 846], "highest_polar_longitudinal_frequency_cm-1": 979}, "measured": ["The measured electronic permittivity is 6.84, along c, at 300 K, from measured refractive indices, on a single crystal (assessed by Adachi, Optical Constants of Crystalline and Amorphous Semiconductors, 1999).", "The measured electronic permittivity is 6.51, in the basal plane, at 300 K, from measured refractive indices, on a single crystal (assessed by Adachi, Optical Constants of Crystalline and Amorphous Semiconductors, 1999).", "The measured refractive index is 2.616, for light polarised along c, extrapolated to the long-wavelength limit, at 300 K, by minimum deviation, on a single crystal (quoted by Adachi, Optical Constants of Crystalline and Amorphous Semiconductors, 1999).", "The measured refractive index is 2.551, for light polarised in the basal plane, extrapolated to the long-wavelength limit, at 300 K, by minimum deviation, on a single crystal (quoted by Adachi, Optical Constants of Crystalline and Amorphous Semiconductors, 1999).", "An index that is measured with visible or near-infrared light lies above its long-wavelength limit, and the more so the nearer the light is to the gap.", "Measured: electronic permittivity 6.51 (in the basal plane, long-wavelength limit of Cauchy fit to measured indices).", "Measured: electronic permittivity 6.51 (2H, in the basal plane).", "Measured: electronic permittivity 6.84 (along c, long-wavelength limit of Cauchy fit to measured indices).", "Measured on SiC (3-layer polytype, F-43m): highest zone-centre phonon 795 cm⁻¹ (Raman).", "Measured on SiC (3C (zinc blende), F-43m): highest zone-centre phonon 797.5 cm⁻¹ (292 K, FTIR reflectance).", "Measured: refractive index 2.6686 (2H, at 500 nm).", "Measured on SiC (moissanite, P63mc): size of the birefringence 0.043 (synthetic).", "Measured on SiC (α (4H or 6H)): size of the birefringence 0.043 (single crystal, at 589 nm).", "Measured on SiC (6-layer polytype, P63mc): size of the birefringence 0.043 (at 589 nm, Thibault's sodium-light value).", "Measured on SiC (phase not stated): static permittivity 10.2 (at low temperatures).", "Measured on SiC (phase not stated): static permittivity 9.72 (300 K).", "Measured on SiC (6H, P63mc): static permittivity 9.66 (300 K).", "Measured: zone-centre LO phonon 968 cm⁻¹ (2H, 298 K).", "Measured: zone-centre LO phonon 968 cm⁻¹ (2H, A1, axial optic, Raman spectroscopy)."], "structure": {"cell": {"a": 3.075, "c": 5.048}, "sites": [["Si", "2b", "1/3", "2/3", 0], ["C", "2b", "1/3", "2/3", 0.3758]], "relaxed_in": "r²SCAN", "starting_structure": "a measured one from the Crystallography Open Database"}, "ground_state": {"method": "r²SCAN", "program": "our DFT code", "energy_above_hull_meV_per_atom": 0, "magnetic_order": "none"}, "notes_on_the_results": {"notes": ["Of the 3.41 that the ions add to the mean permittivity, 2.11 comes from the vibration at 802 cm⁻¹ (kinetic energy 70% C and 30% Si) and 1.30 from that at 773 cm⁻¹ (70% C and 30% Si). The polar vibrations' mean frequency, weighted by what each adds and taken over inverse squares, is 791 cm⁻¹.", "The lowest optical vibration's kinetic energy is 74% Si and 26% C, and the highest one's 100% C.", "The remaining notes are on the crystal's structure and ground state.", "Another structure of this formula is level with the crystal within the error of its estimate. The estimate rests on a stored DFT result in VASP's r²SCAN, shifted by a fit to the scale of our DFT code's r²SCAN. Only the shift depends on a structure that a learned potential relaxed."]}, "run_times": {"this_property": ["Our DFT code, r²SCAN DFPT Γ-point phonons, permittivity and Born charges with their ground state (4 atoms, 320 k-points, 384-point k-mesh for the field's response in a reduced basis): 41 s on 4 vCPUs (AMD EPYC)."]}}